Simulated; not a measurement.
{"formula": "C13H15N2O5PS", "space_group": "P-1", "property": "relaxed structure and formation energy", "method": {"name": "r²SCAN+rVV10", "program": "dft", "known_error": "On molecular and organic crystals with hydrogen in our tests, none with a Hubbard U, it put 14 formation energies 0.1 eV per atom below their measured enthalpies, and made volumes 5% too small, on average. Its competing phases and elements may have used any of our builds. Put on one zero, their energies agreed within 0.13 meV per atom in nine of ten, but about one magnetic run in fifty ended in another state."}, "notes": ["The hull is built from a list of measured and predicted phases of these elements, in the same method. Most of those were relaxed by a learned potential and then loosely by DFT, which in a few left the potential's cell as it was.", "The formation energy leaves out zero-point energy, which matters with so much hydrogen, and in our tests those of compounds rich in N–H bonds lay 0.06 to 0.19 eV per atom below their measured enthalpies.", "The cohesive energy is relative to free atoms, and not to free molecules.", "An organic compound can lie far above the hull and still keep, since its bonds change only over high barriers.", "The groups are judged by their atoms' distances, and leave out bonds to metals.", "A label such as C1 counts that element's sites, in the structure's order.", "Our list of phases has no other structure of this formula, so none was compared.", "In a crystal of molecules, the gap in r²SCAN+rVV10 was typically 35 to 45% narrower than by G₀W₀ in our tests."], "caution": "Some of these results are doubtful; see the notes after them.", "values": {"formation_energy_eV_per_atom": -0.31, "energy_above_hull_meV_per_atom": 286, "cohesive_energy_eV_per_atom": 4.79, "band_gap_eV": 3.19, "gap_is_direct": false, "least_direct_gap_eV": 3.25, "density_g_per_cm3": 1.57, "volume_Å3_per_atom": 9.79, "magnetic_order": "none", "covalent_groups_of_non_metals_per_formula_unit": {"C13H15N2O5PS": 1}, "dimensions_of_bonding": 0, "is_polar": false, "nearest_neighbours_Å": {"H–N": 1.02, "C–H": 1.08, "C–O": 1.23, "C–C": 1.36, "N–N": 1.38, "P–O": 1.59, "P–S": 1.92}, "neighbours": {"C1": "1 O at 1.23 Å, 1 N at 1.36 Å and 1 C at 1.49 Å", "C2": "3 H at 1.09 Å and 1 N at 1.46 Å", "C3": "1 H at 1.08 Å, 1 O at 1.33 Å and 1 C at 1.36 Å (O–C–C 125°)", "C4 and C8": "3 C at 1.36 to 1.49 Å", "C5 and C6": "1 O at 1.24 to 1.38 Å and 2 C at 1.39 to 1.46 Å", "C7 and C13": "3 H at 1.09 Å and 1 O at 1.43 to 1.45 Å", "C9, C10, C11 and C12": "1 H at 1.08 Å and 2 C at 1.38 to 1.40 Å (C–C–C 118 to 121°)", "H1, H2, H4, H5, H6, H7, H8, H9, H10, H11, H12, H13, H14 and H15": "1 C at 1.08 to 1.09 Å", "H3": "1 N at 1.02 Å, facing 1 O at 1.82 Å (N–H···O 136°)", "P": "2 O at 1.59 Å, 1 N at 1.66 Å and 1 S at 1.92 Å", "O1 and O4": "1 C at 1.23 to 1.24 Å", "O2": "2 C at 1.33 and 1.38 Å (119° apart)", "O3 and O5": "1 C at 1.43 to 1.45 Å and 1 P at 1.59 Å (C–O–P 120°)", "N1": "1 N at 1.38 Å, 1 C at 1.46 Å (N–N–C 116°) and 1 P at 1.66 Å", "N2": "1 H at 1.02 Å, 1 C at 1.36 Å and 1 N at 1.38 Å (C–N–N 121°)", "S": "1 P at 1.92 Å"}, "lowest_mixture_of_other_formulas": [{"formula": "(NH4)2HPO4", "space_group": "P2_1/c", "share_of_atoms": 0.432, "formation_energy_eV_per_atom": -1.097, "structure_is_from": "the Materials Project"}, {"formula": "C", "share_of_atoms": 0.324}, {"formula": "CH4", "space_group": "I-43m", "share_of_atoms": 0.135, "formation_energy_eV_per_atom": -0.258, "structure_is_from": "the Materials Project"}, {"formula": "H2O", "space_group": "R-3", "share_of_atoms": 0.081, "formation_energy_eV_per_atom": -1.067, "structure_is_from": "the Materials Project"}, {"formula": "S", "share_of_atoms": 0.027}], "energy_above_that_mixture_meV_per_atom": 286}, "structure": {"cell": {"a": 7.103, "b": 7.475, "c": 15.515, "alpha": 92.91, "beta": 101.5, "gamma": 114.84}, "sites": [["C", "2i", 0.0939, 0.1018, 0.2416], ["C", "2i", 0.1243, 0.6753, 0.8708], ["C", "2i", 0.1036, 0.8219, 0.31], ["C", "2i", 0.1304, 0.0132, 0.3233], ["C", "2i", 0.1964, 0.1191, 0.4133], ["C", "2i", 0.204, 0.8096, 0.4611], ["C", "2i", 0.2728, 0.2834, 0.0156], ["C", "2i", 0.2351, 0.0051, 0.4828], ["C", "2i", 0.2431, 0.6978, 0.5251], ["C", "2i", 0.3071, 0.0898, 0.5727], ["C", "2i", 0.3129, 0.7849, 0.6134], ["C", "2i", 0.3446, 0.9805, 0.6373], ["C", "2i", 0.43, 0.8937, 0.1174], ["H", "2i", 0.0555, 0.7381, 0.2441], ["H", "2i", 0.1202, 0.5673, 0.9158], ["H", "2i", 0.1493, 0.3549, 0.3218], ["H", "2i", 0.1742, 0.8209, 0.9095], ["H", "2i", 0.1778, 0.155, 0.0441], ["H", "2i", 0.2139, 0.2584, 0.9437], ["H", "2i", 0.2372, 0.6836, 0.8309], ["H", "2i", 0.2225, 0.5486, 0.5049], ["H", "2i", 0.3338, 0.2424, 0.5898], ["H", "2i", 0.3925, 0.8669, 0.0448], ["H", "2i", 0.3467, 0.701, 0.6643], ["H", "2i", 0.4413, 0.3144, 0.0339], ["H", "2i", 0.4004, 0.0482, 0.7065], ["H", "2i", 0.4111, 1.024, 0.14], ["H", "2i", 0.4072, 0.0869, 0.8555], ["P", "2i", 0.3034, 0.5274, 0.1522], ["O", "2i", 0.0565, 0.0153, 0.1662], ["O", "2i", 0.1349, 0.7186, 0.3739], ["O", "2i", 0.251, 0.4569, 0.0482], ["O", "2i", 0.2209, 0.292, 0.4315], ["O", "2i", 0.2803, 0.7293, 0.1492], ["N", "2i", 0.0881, 0.3929, 0.1883], ["N", "2i", 0.1038, 0.2862, 0.2574], ["S", "2i", 0.4325, 0.4556, 0.7774]], "relaxed_in": "r²SCAN+rVV10", "before_relaxation": {"source": "a measured one from the Crystallography Open Database", "space_group": "P-1", "cell": {"a": 7.47, "b": 7.666, "c": 15.521, "alpha": 91.91, "beta": 101.53, "gamma": 115.5}, "sites": [["C", "2i", 0.1044, 0.1164, 0.2486], ["C", "2i", 0.1059, 0.6449, 0.8459], ["C", "2i", 0.1132, 0.8396, 0.3141], ["C", "2i", 0.1403, 0.0244, 0.3292], ["C", "2i", 0.2049, 0.1215, 0.4203], ["C", "2i", 0.2088, 0.8143, 0.4639], ["C", "2i", 0.2354, 0.2866, 0.0125], ["C", "2i", 0.2392, 0.003, 0.488], ["C", "2i", 0.2444, 0.699, 0.5258], ["C", "2i", 0.3071, 0.0771, 0.5785], ["C", "2i", 0.3118, 0.7769, 0.6144], ["C", "2i", 0.3416, 0.9646, 0.6405], ["C", "2i", 0.3914, 0.8779, 0.1035], ["H", "2i", 0.073, 0.771, 0.2562], ["H", "2i", 0.113, 0.576, 0.8941], ["H", "2i", 0.166, 0.358, 0.3171], ["H", "2i", 0.172, 0.773, 0.8767], ["H", "2i", 0.173, 0.175, 0.0385], ["H", "2i", 0.185, 0.276, 0.9525], ["H", "2i", 0.189, 0.653, 0.8071], ["H", "2i", 0.225, 0.574, 0.5041], ["H", "2i", 0.322, 0.199, 0.5929], ["H", "2i", 0.332, 0.846, 0.0431], ["H", "2i", 0.349, 0.707, 0.6576], ["H", "2i", 0.375, 0.314, 0.0244], ["H", "2i", 0.383, 0.02, 0.7011], ["H", "2i", 0.403, 0.996, 0.1266], ["H", "2i", 0.476, 0.109, 0.893], ["P", "2i", 0.2939, 0.53, 0.1506], ["O", "2i", 0.0554, 0.0311, 0.1735], ["O", "2i", 0.1419, 0.7313, 0.3762], ["O", "2i", 0.2231, 0.4559, 0.0477], ["O", "2i", 0.2302, 0.2887, 0.4402], ["O", "2i", 0.2735, 0.726, 0.1488], ["N", "2i", 0.1039, 0.4041, 0.1962], ["N", "2i", 0.1318, 0.3011, 0.2652], ["S", "2i", 0.4477, 0.4514, 0.7892]]}}, "measured": ["Measured at an unlisted temperature: a = 7.470 Å, b = 7.666 Å, c = 15.521 Å, α = 91.91°, β = 101.53° and γ = 115.50° (Rybarczyk et al., Acta Crystallographica C, 1999; COD 2008804). The relaxed volume is 7.0% smaller. In the measured cell, the relaxed fractional coordinates put the farthest atom 0.66 Å from its measured place."], "notes_on_the_results": {"notes": ["DFT reaches this structure both by itself and after a learned potential has taken the relaxation's first steps. No distortion of lower symmetry was looked for, except any that an order of spins or orbitals brings, so the crystal may be unstable against one.", "The crystal's relaxation moved far from the starting structure.", "Its volume ends 7% smaller than in the measured structure from which it began. The calculation leaves out thermal and zero-point expansion.", "The strongest bonds, judged by their lengths, form separate C₁₃H₁₅PO₅N₂S groups, and the shortest contact between those is H–O at 2.17 Å. Between atoms other than H it is C–O at 3.18 Å.", "The formation energy is relative to graphite, H₂ molecules, black P (measured enthalpies usually start from red P or else from white P, which lies higher), O₂ molecules, N₂ molecules and orthorhombic S₈.", "No moments survive from a start with parallel spins.", "The band gap is indirect, from Γ to a point near k = (−0.39, 0.17, 0.14). The least direct gap lies at a point near k = (−0.08, 0.05, 0.04). Here k is in the reciprocal axes of the conventional cell."]}, "run_times": {"relaxation_and_ground_state": ["The learned potential PET-MAD, first guess at the structure, which DFT may not use (74 atoms): 52 s on 4 vCPUs (AMD EPYC).", "r²SCAN+rVV10 single point, 2 runs (74 atoms, 18 k-points, spin-polarised): 18 to 22 s each on 16 vCPUs (AMD EPYC).", "r²SCAN+rVV10 relaxation, 4 runs (74 atoms): from 18 s (18 k-points, 2 steps) to 71 s (18 k-points, 19 steps) on 16 vCPUs (AMD EPYC), summing to 2.8 min.", "r²SCAN+rVV10 single point with band energies, 3 runs (74 atoms, 18 k-points): from 12 s (bands at 23 k-points) to 31 s (bands at 67 k-points) on 16 vCPUs (AMD EPYC), summing to 57 s.", "Together these used 74 vCPU-minutes."]}}